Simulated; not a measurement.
{"formula": "NiPtAl2", "space_group": "P4/mmm", "property": "Bader charges", "method": {"name": "r²SCAN, with Bader's analysis of the density", "program": "our DFT code", "known_error": "In our tests on over 100 crystals, our DFT code's and VASP's mean charges of an element differed by 0.01 e in the median, and by about 0.3 e at most, in perchlorates, where our DFT code's match a calculation with all the electrons."}, "notes": ["A Bader charge is not an oxidation state: in a salt it's usually smaller, and in an alloy it also counts how the atoms share the space.", "Our own script averages the atoms' charges, and gives any maximum of the density on a bond between two like atoms of a non-metal or metalloid to those atoms.", "Electrons between the atoms, as in an electride, count as an atom's unless the density has a maximum there.", "The values leave out spin–orbit coupling."], "caution": "The crystal's structure or ground state is in some doubt; see the notes after the results.", "structure": {"cell": {"a": 4.067, "c": 3.193}, "sites": [["Ni", "1a", 0, 0, 0], ["Pt", "1c", 0.5, 0.5, 0], ["Al", "2e", 0, 0.5, 0.5]], "relaxed_in": "r²SCAN", "starting_structure": "a calculated one from the Alexandria database"}, "values": {"mean_charges_e": {"Ni": -1.1, "Pt": -2.9, "Al": 2.0}, "mean_basin_volumes_Å3": {"Ni": 15.9, "Pt": 25.7, "Al": 5.6}}, "ground_state": {"method": "r²SCAN", "program": "our DFT code", "energy_above_hull_meV_per_atom": 73, "magnetic_order": "none"}, "notes_on_the_results": {"notes": ["The remaining notes are on the crystal's structure and ground state.", "Another structure of this formula, one from Alexandria in space group Fm-3m, lies 34 meV per atom below the crystal."]}, "run_times": {"this_property": ["Our DFT code, r²SCAN single point with Bader charges (4 atoms, 4,056 k-points): 27 s on 4 vCPUs (Intel Xeon)."]}}